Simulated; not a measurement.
{"formula": "PbCO3", "space_group": "Pnma", "property": "band gap", "method": {"name": "HSE06, without phonons or spin–orbit coupling, but for the values that name the coupling", "program": "dft", "known_error": "In our tests on 56 compounds of Tl, Pb or Bi, HSE06 without spin–orbit coupling missed the measured gap by 0.5 eV on average, and was usually too wide."}, "notes": ["HSE06's band edges were sought on its k-mesh, at points where the ground state's bands lie at or near their edges, and where its own levels pointed to a narrower gap. So a place that symmetry doesn't fix is usually taken from those bands, and is only rough.", "The change that spin–orbit coupling makes to the gap is from HSE06 made self-consistent with it.", "In our tests on 16 gaps under 4 eV, HSE06 with the coupling was 0.2 eV narrower than measured on average, and it can be 1 eV narrower in an ionic crystal.", "Coordinates of k are in the reciprocal axes of the conventional cell."], "structure": {"cell": {"a": 6.095, "b": 5.189, "c": 8.529}, "sites": [["Pb", "4c", 0.2459, 0.25, 0.0831], ["C", "4c", 0.0886, 0.25, 0.7397], ["O", "4c", 0.097, 0.25, 0.5887], ["O", "8d", 0.0906, 0.0351, 0.8154]], "relaxed_in": "r²SCAN", "starting_structure": "a measured one from the Crystallography Open Database"}, "values": {"band_gap_eV": 4.63, "gap_type": "indirect", "valence_top_at": "near k = (0, 0.25, 0)", "conduction_bottom_at": "Γ", "least_direct_gap_eV": 4.71, "least_direct_gap_at": "Γ", "band_gap_with_spin_orbit_eV": 4.36, "least_direct_gap_with_spin_orbit_eV": 4.44}, "measured": ["Measured: band gap 4.4 eV."], "ground_state": {"method": "r²SCAN", "program": "dft", "energy_above_hull_meV_per_atom": 0, "band_gap_eV": 3.82, "band_gap_with_spin_orbit_eV": 3.55, "magnetic_order": "none"}, "notes_on_the_results": {"notes": ["At their nearest, the two edges' k-points lie 0.30 Å⁻¹ apart."]}, "run_times": {"this_property": ["HSE06 single point with band energies, 2 runs (20 atoms): 15 s (18 k-points, bands at 1 k-point) and 18 s (24 k-points, bands at 5 k-points) on 16 vCPUs (AMD EPYC).", "HSE06+SOC single point with band energies (20 atoms, 18 k-points, bands at 1 k-point): 1.9 min on 16 vCPUs (AMD EPYC).", "Together these used 40 vCPU-minutes."]}}